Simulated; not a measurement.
{"defect": "a dangling bond on Si, backed by two Si and one O", "passivant": "Al in place of the Si", "place": "0.8 Å into the Si₀.₇₅Ge₀.₂₅ from interface 2, strained Si₀.₇₅Ge₀.₂₅(001) under SiO₂", "stack": "SiO₂ on strained Si₀.₇₅Ge₀.₂₅(001)", "series": ["one dangling bond's passivants (at H111, a dangling bond on Si, backed by two Si and one O) in a stack of SiO₂ on strained Si₀.₇₅Ge₀.₂₅(001), by the passivant", "Al in place of the Si on the dangling bonds in a stack of SiO₂ on strained Si₀.₇₅Ge₀.₂₅(001)"], "model": "The clean cell has 208 atoms and is 10.9 × 10.9 Å in the plane. It repeats 18 Å of Si₀.₇₅Ge₀.₂₅ and 12 Å of amorphous SiO₂, with no vacuum. In the plane the Si₀.₇₅Ge₀.₂₅ has r²SCAN's lattice constant of Si (a = 5.444 Å). The alloy is ordered, but its atoms that bond to the film's anions are all Si, and so are those that bear H. Its band edges are those of a 16-atom cell of another order, which in r²SCAN lay within 0.06 eV (about 10% of the gap) of the mean of six random 64-atom ones. The film is one small, fully bonded network of about 2.2 g/cm³, which stands in for the glass. The channel's atoms with one, two and three bonds to O number 2, 5 and 2 at interface 1, and 2, 5 and 0 at interface 2. The cell has the bonds of a model of SiO₂ on Si(001). That is one of 48 networks that were annealed by switching bonds under a model of springs, with six H atoms on chosen sorts of site. The learned potential PET-MAD relaxed the lowest, and r²SCAN chose among eight for a low energy, a clean gap, a small field in the channel and a usual density. The cell was aged until 47 anneals and pushes with PET-MAD proposed nothing that r²SCAN put 0.01 eV lower. r²SCAN then relaxed its atoms and its period. A real interface has many local structures, and this is only one. The disorder of so small a cell leaves a built-in field of about 0.5 V/nm in the film, in HSE06, which shifts its levels with depth. The alloy's order has two planes of pure Si and two of half Ge in turn, which a trend with depth will follow. The three planes beside interface 2 have no Ge.", "method": "Plane-wave PAW DFT in our DFT code, with waves that fade out about a cutoff of 510 eV and end at 561, the one k-point (¼, ¼, ¼) and 0.01 eV of Gaussian smearing. The meta-GGA r²SCAN and the screened hybrid HSE06 each relaxed all the atoms, at a fixed lattice. The learned potential PET-MAD, which knows no charge, relaxed 11 starts of the bare defect and 14 with the passivant, and proposed their forms. Rough neutral single points, and then the relaxed states' orbitals, suggested which charges could be stable with the Fermi level between about -1.6 and 2.5 eV on HSE06's scale below. No charge past ±4 was tried, nor past ±2 in a cell that differs from the clean one only by an O atom or an added H. r²SCAN relaxed the likeliest forms, and any that were built by rule, with the charge +1, 0 or −1 when bare and +2, +1 or 0 with the passivant. HSE06 relaxed the lowest of them, and further starts. Each charge's lowest state was then solved again with a free spin and a search for lower electronic states. A charge counts only if it stays at the defect, and its periodic images are removed by this study's own solution of Komsa and Pasquarello's model for layered dielectrics. The single points are only of the charges that HSE06 holds. So small a cell can't show a shallow level. A layer's band edges are calculated apart, in the same functional on a k-mesh, and lined up by the potential at its inner atoms. They are the bulk material's, and lack a thin layer's confinement, though a monolayer's are those of the lone sheet. A crystal's have r²SCAN's shift from spin–orbit coupling, which nothing else has, and a glass's lie in the tails of its bands. No energy has vibrations or temperature.", "known_errors": "Against 10 measured activation energies of H₂'s reaction with dangling bonds and of the H's loss, with zero-point terms, HSE06 was 0.35 eV off on average (16% of their size). That missed our marks, but beat predicting no change between like cases. The others' mean misses were: HISS 0.36 eV (17%), r²SCAN 0.39 eV (18%). At the Si and Ge of a channel, its barriers counted from H₂ in the gas were on average 0.33 eV too low (21%), and its energies to free an H atom 0.48 eV too high (18%). Some of the measured barriers count from H₂ dissolved in the oxide, which could move that first error by 0.1 eV (6%) either way. Those are all in Si, SiGe, SiC or SiO₂, and no other material's, passivant's or step's energy was checked. r²SCAN's anharmonic X–H stretches were on average 2.6% from 12 measured ones, some of them on free surfaces. That failed our check, as it did no better between like cases than predicting no change. Against 10 measured levels of dangling bonds at Si and SiC under SiO₂, HSE06 was 0.58 eV off on average (28% of the gap). That failed our check, as it did no better between like cases than predicting no change. On Si its +1/0 levels were on average 0.31 eV too low (28%), and its 0/−1 levels 0.13 eV too high (12%). On SiC those of a C adatom over a second-layer C, which may not be the measured centre, were 2.01 eV too high (62%). Against 46 measured levels of main-group defects in bulk crystals, placed in the middle of such stacks' channels, HSE06 gave a value for 43, and was 0.13 eV off on average (7% of the gap). That missed our marks, but beat predicting no change between like cases. Against 24 measured levels of transition metals placed likewise, HSE06 was 0.18 eV off on average (13% of the gap). That passed our check. Against 9 measured levels in insulators, which are less surely assigned, HSE06 gave a value for 7, and was 0.54 eV off on average (8% of the insulator's calculated gap), mostly too low. That missed our marks, but beat predicting no change between like cases. Against 36 measured valence offsets at insulators, HSE06 was 0.73 eV off on average (36% of their size), mostly too low. That missed our marks, but beat predicting no change between like cases. HSE06's isotropic hyperfine couplings were a median of 22% from 9 measured ones. That missed our marks, but beat predicting no change between like cases. A 4×4 k-mesh moved r²SCAN's formation energies of seven defects by up to 0.03 eV (about 1%) in a stack on Si that is 12 Å wide, and a Si vacancy's by 0.18 eV (about 5%) in one of 11 Å. The search for forms had one round unless the method says two, and it can miss a lower one, above all in a glass. After one round, a harder search put some charge over 0.1 eV lower in r²SCAN in 18 of 70 random defects, by 0.55 eV on average (19% of those formation energies) and up to 1.3. After two, a third round did so in 8 of 50 others, by 0.47 eV on average (23% of those formation energies) and up to 1.0. A state with fewer than two unpaired electrons had our DFT code's light search for lower electronic states, and its standard one lowered none of 180 such states. In 139 defects, VASP's r²SCAN levels on the same structures differed by 0.02 eV on average (0.8% of the first layer's HSE06 gap). In 73 cases drawn at random, a wider search from another seed found a passivated form over 0.1 eV lower in r²SCAN for 21, by up to 3.44 eV (74% of its binding energy). In 69 cases, VASP's r²SCAN binding energy on the same structures differed by 0.03 eV on average (0.5%).", "notes": ["Bare: At a level outside the gap of Si₀.₇₅Ge₀.₂₅, one of the two charges would in time give its carrier to those bands. It stays at the defect here, since this thin cell's gap is wider or its own atoms hold it.", "With the passivant: Other charges were tried only in r²SCAN, which gave none that HSE06 took up. This cell can't show a shallow level."], "conventions": "Edges, levels and orbitals count from each functional's own valence edge of Si₀.₇₅Ge₀.₂₅, where that layer comes nearest to the bare defect. A built-in field makes that edge vary with depth, which moves any energy that changes the charge. A binding energy is what it takes to remove the passivant, and a reaction energy is negative where passivation gives energy off. A solid element has its r²SCAN structure, a dense k-mesh, and no spin unless it's Cr, Mn, Fe, Co or Ni. A hybrid's energy for a metal is a doubtful zero, as the program often warned there of an unstable state, and its search lowered Co and Ni by 0.1 to 0.3 eV an atom. An energy at an edge or at mid-gap has the Fermi level there in Si₀.₇₅Ge₀.₂₅, and each defect in its lowest held charge. Atoms keep their numbers in the clean stack, added ones follow those, and z runs across the layers. Each near atom is at its periodic image nearest the defect, so a bond may cross the cell's edge. An IAO charge is an atom's charge in our DFT code's intrinsic atomic orbitals.", "band_edges_eV": {"HSE06": {"Si₀.₇₅Ge₀.₂₅": {"valence": 0.0, "conduction": 0.91}, "amorphous SiO₂": {"valence": -4.39, "conduction": 3.08}}, "HISS": {"Si₀.₇₅Ge₀.₂₅": {"valence": 0.0, "conduction": 1.17}, "amorphous SiO₂": {"valence": -4.91, "conduction": 3.64}}, "TASK": {"Si₀.₇₅Ge₀.₂₅": {"valence": 0.0, "conduction": 0.84}, "amorphous SiO₂": {"valence": -4.13, "conduction": 4.37}}, "r²SCAN": {"Si₀.₇₅Ge₀.₂₅": {"valence": 0.0, "conduction": 0.57}, "amorphous SiO₂": {"valence": -3.77, "conduction": 2.59}}, "G₀W₀ from HSE06, in the bulk crystal, on HSE06's scale, with no like correction to the defect's levels": {"known_error": "G₀W₀'s edges aren't shown to be better than the hybrids'. It has no vertex terms or vibrations, its gap of Si is 1.41 eV, or 26% over the 1.12 measured at room temperature, and a start from r²SCAN made seven crystals' gaps 6 to 15% narrower.", "Si₀.₇₅Ge₀.₂₅": {"valence": -0.55, "conduction": 0.63}}}, "reaction_energy_at_mid-gap_eV": {"exchanging atoms with fcc Al and Si": {"HSE06": -1.22, "HISS": -1.31, "r²SCAN": -1.16}}, "effect on the gap of Si₀.₇₅Ge₀.₂₅": {"bare, it has a deep level in the gap; with the passivant, it is neutral across the gap": ["HSE06", "HISS", "r²SCAN"]}, "lowest_held_charges_as_the_Fermi_level_rises_through_that_gap": {"bare": {"HSE06": ["+1", "0"], "HISS": ["+1", "0"], "TASK": ["+1", "0"], "r²SCAN": ["+1", "0"]}, "passivated": {"HSE06": ["0"], "HISS": ["0"], "r²SCAN": ["0"]}}, "charge_transition_levels_eV": {"bare": {"+1/0": {"HSE06": 0.31, "HISS": 0.42, "TASK": 0.11, "r²SCAN": 0.06}, "0/−1": {"HSE06": 1.05, "HISS": 1.46, "TASK": 1.04, "r²SCAN": 0.9}}, "passivated": "No deep level was found."}, "agreement_of_the_functionals": {"all_give_the_reaction_with_the_elements_one_sign": true, "all_give_one_effect_on_the_gap": true}, "bare_at_mid-gap_in_HSE06": [{"charge": "0", "net_spin_moment_mu_B": 1, "atoms": [{"atom": "Si1", "bonds_angstrom": {"O154": 1.634, "Si10": 2.321, "Si9": 2.327}, "bond_angles_degrees": [109.9, 110.3, 117.2], "iao_charge": 0.55, "iao_charge_in_the_clean_stack": 0.69}], "largest_move_of_a_host_atom_angstrom": {"within 5 Å": 0.39, "beyond": 0.07}, "hirshfeld_spins": {"Si1": 0.53}, "hyperfine_couplings_MHz": [{"atom": "Si1", "isotope": "Si-29", "isotropic": -474.5, "principal_values": [-604.9, -411.6, -407.0]}, {"atom": "Si22", "isotope": "Si-29", "isotropic": -43.3, "principal_values": [-53.4, -39.0, -37.5]}, {"atom": "O187", "isotope": "O-17", "isotropic": -42.9, "principal_values": [-51.1, -38.8, -38.7]}, {"atom": "Si9", "isotope": "Si-29", "isotropic": -32.5, "principal_values": [-42.6, -29.0, -25.9]}], "localised_orbitals": [{"eV": -0.06, "spin": "up", "filling": 1.0, "share_on_the_near_atoms": 0.81, "largest_shares": {"Si1": 0.41, "Si9": 0.08, "Si10": 0.07, "O154": 0.06}}], "included_correction_for_periodic_images_eV": 0.0}], "passivated_in_HSE06": [{"charge": "0", "net_spin_moment_mu_B": 0, "atoms": [{"atom": "Al209", "bonds_angstrom": {"O154": 1.685, "Si10": 2.379, "Si9": 2.403}, "bond_angles_degrees": [112.5, 116.6, 123.4], "iao_charge": 0.76}], "new_bonds_angstrom": {"Si9–Al209": 2.4, "Si10–Al209": 2.38, "O154–Al209": 1.68}, "largest_move_of_a_host_atom_angstrom": {"within 5 Å": 0.66, "beyond": 0.18}, "included_correction_for_periodic_images_eV": 0.0, "near_atoms_angstrom": {"Al209": [0.0, 0.0, 0.0], "O154": [-0.59, -0.72, -1.41], "Si10": [1.57, -1.27, 1.26], "Si9": [-1.3, 1.49, 1.37], "O187": [2.11, 1.76, -1.12], "Si129": [-1.69, -1.37, -2.36], "Si19": [0.12, -2.56, 2.6], "Si22": [-2.62, 0.11, 2.7], "O156": [-1.9, 3.06, -1.2], "O178": [1.01, 1.26, -3.44], "Si6": [-2.83, 2.59, 0.05], "O185": [-2.68, -2.35, -1.51], "Si18": [2.87, 0.18, 2.59], "Si4": [2.6, -2.86, -0.11], "Si17": [0.12, 2.89, 2.59], "Si133": [2.43, 1.43, -2.7], "O189": [-2.56, -0.17, -3.02]}}], "charges_tried_and_not_held_with_the_passivant": {"r²SCAN": {"+2": "a hole lay in the stack's own filled states, wholly or in part", "+1": "a hole lay in the stack's own filled states, wholly or in part"}}, "run_times": ["r²SCAN relaxation in our DFT code, 11 runs (207 to 208 atoms): 37 to 151 s each on 16 vCPUs (AMD EPYC).", "search of the defect's forms with the learned potential PET-MAD, 2 runs (207 atoms): 125 to 187 s each on 16 vCPUs (AMD EPYC).", "r²SCAN single point with a search for lower states in our DFT code, 4 runs (207 to 208 atoms): 79 to 110 s each on 16 vCPUs (AMD EPYC).", "r²SCAN rough single points on the proposed forms in our DFT code, 4 runs (207 atoms): 13 to 129 s each on 16 vCPUs (AMD EPYC, Intel Xeon 6975P-C, Intel Xeon Platinum 8488C).", "HSE06 relaxation in our DFT code, 4 runs (207 to 208 atoms): 206 to 392 s each on 16 vCPUs (AMD EPYC).", "HSE06 single point with a search for lower states in our DFT code, 2 runs (207 to 208 atoms): 30 to 34 s each on one H100.", "HSE06 relaxation in our DFT code (207 atoms): 24 s on one H200.", "HSE06 single point with a search for lower states in our DFT code, 3 runs (207 atoms): 31 to 36 s each on one H200.", "HISS single point with a search for lower states in our DFT code, 4 runs (207 to 208 atoms): 46 to 58 s each on one H200.", "TASK single point with a search for lower states in our DFT code, 4 runs (207 to 208 atoms): 87 to 117 s each on 16 vCPUs (AMD EPYC).", "r²SCAN relaxation in our DFT code, 7 runs (207 atoms): 12 to 16 s each on one H100.", "r²SCAN single point with a search for lower states in our DFT code (207 atoms): 11 s on one H100.", "HSE06 relaxation in our DFT code, 2 runs (207 atoms): 20 to 22 s each on one H100.", "HISS single point with a search for lower states in our DFT code (207 atoms): 45 s on one H100."]}